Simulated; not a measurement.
{"formula": "KUVCl6", "space_group": "P-31c", "property": "relaxed structure and formation energy", "method": {"name": "r²SCAN+U+rVV10 (U = 1 eV on V)", "program": "dft", "known_error": "On oxides and halides with a U in our tests, it missed measured formation enthalpies by 0.03 eV per atom and volumes by 2% on average."}, "notes": ["A learned potential took the relaxation's first steps, and DFT finished it. No distortion of lower symmetry was looked for, except any that an order of spins or orbitals brings, so the crystal may be unstable against one.", "The values with spin–orbit coupling rest on a further run, with no atom moved and the spins started along c. All the others leave it out. With Pa to Cm we haven't tested the coupling's effect on the formation energy against measurement, and it can differ much between functionals and between programs.", "The hull is built from a list of measured and predicted phases of these elements, in the same method. Most of those were relaxed by a learned potential and then loosely by DFT, which in a few left the potential's cell as it was.", "The energies of the metals with a U, and of O₂, F₂ and Cl₂, each have a shift that is fitted to measured formation enthalpies.", "The formation energy is relative to bcc K, α-U, V's fitted energy and Cl₂'s fitted energy.", "Our list of phases has no other structure of this formula, so none was compared.", "A partly filled 5f shell has several states in r²SCAN, and a calculation can end in one that is up to 0.1 eV per atom above the lowest, with another gap and another ranking of the magnetic orders. In our tests against measurement, r²SCAN bound uranium's fluorides and chlorides too strongly, by 0.06 to 0.24 eV per atom, and most at its highest valences.", "The moments on uranium are the spins alone, without the orbital moment, which opposes the spin and is usually as large or larger. The real moments on uranium, and their order, may be quite different, or they may vanish.", "Uranium has no stable isotope, so this crystal is radioactive.", "With spin–orbit coupling a gap in r²SCAN+U+rVV10 is usually too narrow, so it needn't be nearer the real one than the gap without.", "r²SCAN+U+rVV10 can choose the wrong magnetic order, or give one to a crystal that really has none."], "caution": "Some of these results are doubtful; see the notes after them.", "values": {"formation_energy_eV_per_atom": -1.999, "energy_above_hull_meV_per_atom": 70, "band_gap_eV": 1.63, "gap_is_direct": true, "least_direct_gap_eV": 1.63, "density_g_per_cm3": 3.4, "volume_Å3_per_atom": 29.36, "magnetic_order": "ferromagnetic", "kind_of_order_is_decided_in_this_method": false, "net_moment_μB_per_formula_unit": 6.0, "formation_energy_with_spin_orbit_eV_per_atom": -1.979, "band_gap_with_spin_orbit_eV": 1.46, "dimensions_of_bonding": 3, "is_polar": false, "nearest_neighbours_Å": {"V–Cl": 2.51, "U–Cl": 2.76, "K–Cl": 3.07}, "neighbours": {"K": "6 Cl at 3.07 Å [KCl₆ octahedron]", "U": "6 Cl at 2.76 Å [UCl₆ octahedron, angles 78 to 95°]", "V": "6 Cl at 2.51 Å [VCl₆ octahedron, angles 88 to 94°]", "Cl": "1 V at 2.51 Å, 1 U at 2.76 Å and 1 K at 3.07 Å"}, "shortest_distances_of_other_pairs_Å": {"U–V": 3.94}, "lowest_mixture_of_other_formulas": [{"formula": "KUCl4", "space_group": "Pnma", "share_of_atoms": 0.667, "formation_energy_eV_per_atom": -2.292, "structure_is_from": "our own calculations"}, {"formula": "VCl2", "space_group": "P-3m1", "share_of_atoms": 0.333, "formation_energy_eV_per_atom": -1.623, "structure_is_from": "the Materials Project"}], "energy_above_that_mixture_meV_per_atom": 70}, "structure": {"cell": {"a": 6.828, "c": 13.088}, "sites": [["K", "2b", 0, 0, 0], ["U", "2c", "1/3", "2/3", 0.25], ["V", "2d", "2/3", "1/3", 0.25], ["Cl", "12i", 0.0286, 0.3787, 0.6371]], "relaxed_in": "r²SCAN+U+rVV10 (U = 1 eV on V)", "before_relaxation": {"source": "a calculated one from the Alexandria database", "space_group": "P-31c", "cell": {"a": 6.789, "c": 14.012}, "sites": [["K", "2b", 0, 0, 0], ["U", "2c", "1/3", "2/3", 0.25], ["V", "2d", "2/3", "1/3", 0.25], ["Cl", "12i", 0.0284, 0.3769, 0.6443]]}}, "notes_on_the_results": {"notes": ["The lowest orders that were compared lie within 1 meV per magnetic atom of each other, so in this method the crystal would order only below about 10 K, if at all, unless other pairs of spins couple more strongly.", "Through its 6 Cl, U shares edges with 3 V. Through its 6 Cl, V shares edges with 3 U. That count leaves out K.", "The magnetic order is undecided, since the lowest states are too close to rank with confidence.", "Occupations of the d shells' natural orbitals, out of 1 for each spin, with U = 1 eV on V: V, majority 0.99 × 2, 0.98, 0.16 × 2 and minority 0.12 × 2, 0.03 × 3.", "The band gap is direct, at a point near k = (0.4, 0, 0). Both edges of the gap belong to the majority spin. The valence bands are as high at Γ, to within 0.01 eV. The conduction bands are as low at M, to within 0.01 eV. r²SCAN puts the filled 5f levels of uranium too high and the empty ones too low, so the real gap may be much wider than r²SCAN's, as it was by 1.5 to 2 eV in our tests of three dioxides. Here k is in the reciprocal axes of the conventional cell."]}, "run_times": {"relaxation_and_ground_state": ["The learned potential PET-OMat, first guess at the structure, which DFT may not use (18 atoms): 14 s on 4 vCPUs (AMD EPYC).", "r²SCAN+U+rVV10 single point, 8 runs (18 atoms): from 60 s (18 k-points, spin-polarised, light settings) to 2.6 min (32 k-points, spin-polarised) on 4 vCPUs (Intel Xeon), summing to 12 min.", "r²SCAN+U+rVV10 single point, 12 runs (spin-polarised): from 33 s (36 atoms, 9 k-points, light settings) to 1.9 min (18 atoms, 75 k-points) on 16 vCPUs (Intel Xeon), summing to 13 min.", "r²SCAN+U+rVV10 relaxation, 2 runs (18 atoms, 32 k-points, spin-polarised): 66 s (2 steps) and 3.6 min (8 steps) on 16 vCPUs (Intel Xeon).", "r²SCAN+U+rVV10 single point with band energies, 3 runs (18 atoms, spin-polarised): from 46 s (18 k-points, bands at 14 k-points) to 82 s (75 k-points, bands at 27 k-points) on 16 vCPUs (Intel Xeon), summing to 3.0 min.", "r²SCAN+U+rVV10+SOC single point with band energies, 2 runs (18 atoms, 18 k-points): 2.4 min (bands at 14 k-points) and 24 min (with a search for the band edges over many further k-points) on 16 vCPUs (Intel Xeon).", "Together these used 13 vCPU-hours."]}}